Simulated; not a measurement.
{"material": "V(110) on LaAlO₃(10−14) (rhombohedral perovskite structure)", "family": "metal films on oxides and halides", "design": {"metal": "V(110)", "substrate": "LaAlO3(10-14)"}, "interface": "V(110) on LaAlO₃(10−14) (rhombohedral perovskite structure)", "metal_structure": "bcc", "model": "A clean film on a clean face, at 0 K. It is strained to a common cell with at least six of its atoms to a layer, and never to a smaller one or a multiple of that, even where the two lattices match, so it usually meets the face at many different sites. The work of adhesion is the work to part them, or twice the metal's surface energy if that is less. The contact angle follows from it by the Young–Dupré equation.", "method": "r²SCAN+rVV10 with PAW at 450 eV, in the DFT code. The learned potential PET-MAD searched for the face's reconstruction and the film's placing, and DFT relaxed the lowest that it found, with the ceramic's lower half held and the film's outer layers rigid. There is no dipole correction. Each material's crystal and surface energy, and an insulator's band edges, were calculated once beforehand, and aren't among this design's timed runs.", "check_against_measurements": {"summary": "The work of adhesion was compared with published wetting, mostly read at second hand (Harding 1970, Ogino 1973, Li 1992, Gladkikh 2015, and others). Nearly all is of liquid drops, whose works were divided by 0.78, the median ratio of the liquids' measured tensions to the calculated surface energies. On 46 pairs, changes were 0.73 J/m² off, against 0.84 for predicting none, but changes of substrate alone were no better than predicting none, and Fe, Co and Ni on silica came out about 1 J/m² too low. So the least change is supported only for a change of metal. A single contact angle, fitted to all pairs, does better, at 0.60. Pairs that reacted in the laboratory were left out, though some are allowed here, such as Ti on MgO. The angle was not scored, and the height and the barrier are unchecked. Three pairs that were found later, on Y₂O₃ and BaTiO₃, were missed by 0.4 to 0.6 J/m², and leave those figures nearly as they are. Only 16 of the listed crystals were compared, so the rest are unchecked, as are films of Sb, Bi and compounds.", "properties": {"work of adhesion": {"bar": "missed, with an error in a change of 0.73 J/m² where at most 0.45 was allowed, and 73% of signs right where 80% were needed", "least_change_taken_as_resolved": "0.8 J/m²"}}, "failed": {"a work of adhesion's change between two substrates": "an error in a change of 0.68 J/m², against a bar of 0.45 and 0.60 for predicting no change"}}, "known_limit": "The work to part is the strained film's, while the metal's surface energy is the unstrained one. The contact angle, the cap on the work of adhesion and any interface energy therefore mix the two, and may be biased where the strain changes the film's area by over 5%, as it does in this cell. The size of that bias wasn't calculated.", "caution": "Some of these results are doubtful; see the notes after them.", "work_of_adhesion_J_per_m2": 2.38, "work_to_part_J_per_m2": 2.38, "work_to_part_before_sides_relax_J_per_m2": 3.5, "work_to_part_by_PET_MAD_J_per_m2": 2.04, "given_back_as_sides_relax_J_per_m2": {"film": 0.14, "ceramic": 0.97}, "contact_angle_degrees": 101, "metal_surface_energy_J_per_m2": 2.92, "ceramic_surface_energy_mean_of_both_faces_J_per_m2": 1.85, "first_layer_above_highest_ceramic_atom_angstrom": 1.41, "first_layer_to_nearest_ceramic_atom": {"V–O": {"least_angstrom": 2.02, "mean_angstrom": 2.12, "film_atoms": 6, "film_atoms_near_the_least": 6, "near_means_within_angstrom": 0.35}, "V–La": {"least_angstrom": 3.12, "mean_angstrom": 3.36, "film_atoms": 6, "film_atoms_near_the_least": 4, "near_means_within_angstrom": 0.35}, "V–Al": {"least_angstrom": 2.83, "mean_angstrom": 3.3, "film_atoms": 6, "film_atoms_near_the_least": 2, "near_means_within_angstrom": 0.35}}, "in_the_top_angstrom_of_a_cell_of_the_bare_face": "4 O and 2 La", "area_angstrom2": 40.5, "film_principal_strains": [0.0386, 0.0377], "angle_as_laid_between_film_shortest_in_plane_bond_and_face_shortest_repeat_degrees": 0.0, "k_mesh": [5, 4, 1], "electron_barrier_with_HSE06_edges_eV": 1.21, "ceramic_HSE06_gap_on_its_mesh_eV": 5.29, "barrier_range_over_the_middle_atoms_eV": 0.29, "barrier_definition": "The bulk's HSE06 conduction edge, lined up on the electrostatic potential at the slab's middle atoms, less the slab's r²SCAN+rVV10 Fermi level. The range is the span of those atoms' line-ups. That span is between single sites of a thin, relaxed slab, and isn't the mean's error. In 173 test designs the innermost atoms alone moved the mean by at most about 0.25 eV.", "bulk_HSE06_and_r2SCAN_edges_seconds_on_16_CPUs": 36, "crystals": ["LaAlO₃ is indexed in R-3c, with a = 5.353 Å, c = 13.077 Å, as DFT relaxed it. It started from the Crystallography Open Database's entry 1521190, which PET-MAD relaxed first."], "structure_relaxed_by_PET_MAD": {"cell_angstrom": [[-3.093, 4.37, 0.0], [-6.174, -4.37, 0.0], [0.0, 0.0, 28.817]], "elements": ["O", "O", "La", "Al", "Al", "La", "O", "O", "O", "O", "O", "O", "La", "La", "Al", "Al", "O", "O", "O", "O", "O", "O", "La", "La", "Al", "Al", "O", "O", "O", "O", "O", "O", "La", "Al", "La", "Al", "O", "O", "O", "O", "V", "V", "V", "V", "V", "V", "V", "V", "V", "V", "V", "V", "V", "V", "V", "V", "V", "V", "V", "V", "V", "V", "V", "V"], "positions_angstrom": [[-5.192, 0.827, 5.5], [-7.125, -2.988, 5.5], [-6.18, -1.087, 6.442], [-6.291, -4.184, 6.59], [-6.043, 2.012, 6.59], [-3.085, 1.086, 6.442], [-7.694, 1.06, 6.476], [-1.564, -1.055, 6.476], [-3.945, -1.035, 7.612], [-2.294, 3.178, 7.612], [-5.43, 1.244, 8.087], [-6.812, -3.35, 8.087], [-1.53, -1.082, 9.212], [-7.708, 1.101, 9.212], [-4.616, 0.005, 9.183], [-7.71, -2.17, 9.183], [-3.015, 1.014, 9.175], [-6.226, -0.996, 9.175], [-2.43, 3.291, 10.459], [-3.884, -1.201, 10.459], [-5.257, 1.106, 10.608], [-6.884, -3.141, 10.608], [-6.143, -1.072, 11.823], [-3.065, 1.117, 11.839], [-6.167, -4.359, 11.852], [-6.143, 2.206, 11.853], [-7.643, 1.023, 11.88], [-1.584, -0.99, 11.863], [-3.889, -1.033, 13.145], [-2.333, 3.191, 13.144], [-6.864, -3.312, 13.336], [-5.367, 1.213, 13.331], [-1.52, -1.06, 14.49], [-4.632, -0.001, 14.569], [-7.687, 1.112, 14.405], [-7.674, -2.141, 14.561], [-3.036, 1.066, 14.64], [-6.181, -1.032, 14.449], [-8.492, -0.826, 15.833], [-3.829, -1.352, 15.833], [-9.788, 0.043, 17.195], [-11.514, 2.051, 17.185], [-13.117, 0.135, 17.183], [-14.578, -2.074, 17.19], [-11.762, -2.237, 17.181], [-16.228, -0.123, 17.16], [-8.458, 0.001, 19.13], [-10.007, 2.18, 19.151], [-11.566, -0.011, 19.128], [-13.091, -2.194, 19.13], [-13.084, 2.19, 19.125], [-14.642, -0.002, 19.141], [-10.011, -0.0, 21.213], [-11.557, 2.184, 21.213], [-13.1, -0.0, 21.213], [-14.642, -2.185, 21.213], [-11.554, -2.185, 21.213], [-16.189, -0.0, 21.213], [-8.466, -0.0, 23.317], [-10.013, 2.184, 23.317], [-11.555, -0.0, 23.317], [-13.098, -2.185, 23.317], [-13.102, 2.184, 23.317], [-14.644, -0.0, 23.317]]}, "structure_relaxed_by_DFT": {"cell_angstrom": [[-3.093, 4.37, 0.0], [-6.174, -4.37, 0.0], [0.0, 0.0, 28.817]], "elements": ["O", "O", "La", "Al", "Al", "La", "O", "O", "O", "O", "O", "O", "La", "La", "Al", "Al", "O", "O", "O", "O", "O", "O", "La", "La", "Al", "Al", "O", "O", "O", "O", "O", "O", "La", "Al", "La", "Al", "O", "O", "O", "O", "V", "V", "V", "V", "V", "V", "V", "V", "V", "V", "V", "V", "V", "V", "V", "V", "V", "V", "V", "V", "V", "V", "V", "V"], "positions_angstrom": [[-5.192, 0.827, 5.5], [-7.125, -2.988, 5.5], [-6.18, -1.087, 6.442], [-6.291, -4.184, 6.59], [-6.043, 2.012, 6.59], [-3.085, 1.086, 6.442], [-7.694, 1.06, 6.476], [-1.564, -1.055, 6.476], [-3.945, -1.035, 7.612], [-2.294, 3.178, 7.612], [-5.43, 1.244, 8.087], [-6.812, -3.35, 8.087], [-1.53, -1.082, 9.212], [-7.708, 1.101, 9.212], [-4.616, 0.005, 9.183], [-7.71, -2.17, 9.183], [-3.015, 1.014, 9.175], [-6.226, -0.996, 9.175], [-2.43, 3.291, 10.459], [-3.884, -1.201, 10.459], [-5.257, 1.106, 10.608], [-6.884, -3.141, 10.608], [-6.149, -1.077, 11.854], [-3.067, 1.111, 11.874], [-6.162, -4.353, 11.857], [-6.148, 2.2, 11.858], [-7.633, 1.012, 11.847], [-1.59, -0.981, 11.848], [-3.917, -1.051, 13.12], [-2.321, 3.203, 13.126], [-6.829, -3.307, 13.321], [-5.383, 1.23, 13.326], [-1.519, -1.06, 14.518], [-4.61, -0.014, 14.532], [-7.687, 1.107, 14.454], [-7.694, -2.133, 14.526], [-3.022, 1.049, 14.461], [-6.189, -1.021, 14.423], [-8.483, -0.902, 15.85], [-3.85, -1.29, 15.847], [-9.794, 0.082, 17.26], [-11.53, 2.016, 17.257], [-13.137, 0.152, 17.256], [-14.529, -2.107, 17.273], [-11.765, -2.282, 17.251], [-16.293, -0.105, 17.248], [-8.476, -0.001, 19.187], [-10.014, 2.166, 19.191], [-11.548, -0.005, 19.179], [-13.092, -2.207, 19.19], [-13.115, 2.172, 19.179], [-14.653, -0.004, 19.185], [-10.015, -0.01, 21.194], [-11.562, 2.174, 21.194], [-13.104, -0.01, 21.194], [-14.647, -2.195, 21.194], [-11.558, -2.195, 21.194], [-16.193, -0.01, 21.194], [-8.471, -0.01, 23.299], [-10.017, 2.174, 23.299], [-11.56, -0.01, 23.299], [-13.102, -2.195, 23.299], [-13.106, 2.174, 23.299], [-14.649, -0.01, 23.299]]}, "notes_on_the_results": {"warnings": ["The ceramic's top, from which the height is taken, is at its highest O, and 0.28 Å above the bare face's. Of the atoms in its outer 1 Å, 2 of 4 O have risen by 0.28 Å, 2 of 4 O have sunk by 0.13 to 0.17 Å and 2 of 2 La have sunk by 0.11 to 0.17 Å."]}, "run_times": ["search of a film's placings with PET-MAD (64 atoms): 77 s on 16 vCPUs (Intel Xeon).", "r²SCAN+rVV10 relaxation of a slab, 5 runs (24 to 64 atoms): 42 to 442 s each on 16 vCPUs (AMD EPYC, Intel Xeon).", "r²SCAN+rVV10 levels of a slab (64 atoms): 48 s on 16 vCPUs (AMD EPYC)."]}